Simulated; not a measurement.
{"formula": "Ti5Sn3", "space_group": "P6_3/mcm", "property": "phonon spectrum", "method": {"name": "harmonic phonons by finite displacements in r²SCAN", "program": "The DFT code for the forces and phonopy 4.13 for the interpolation, with our own scripts for the force constants and sums", "known_error": "In our tests on crystals that r²SCAN makes metals without moments, the entropy at 298 K was typically 2% from the measured one and at worst 13% too low (13 crystals), the highest optical frequency at Γ, without any longitudinal shift, typically 4% and at worst 14% (14), and the zone's boundary wasn't tested."}, "notes": ["The force constants are from frozen waves at 4 distinct wavevectors, on a superlattice that is at least 10 Å across.", "The electrons are smeared by 0.15 eV, which weakens any anomaly that comes from the Fermi surface.", "The sums over the modes are given whether or not the crystal survives to each temperature, and leave out anharmonicity, thermal expansion and the electrons' part.", "The k-points can move a metal's low modes far: in our tests a denser mesh raised one by half in one metal, and made a large imaginary one real in another.", "An instability that the Fermi surface causes between the calculated wavevectors could be missed, as could a weak one to a uniform strain.", "The Debye temperature is that of a Debye spectrum with the same mean frequency, and can lie far from the usual one, which rests on the sound waves.", "The dispersion's lines are in the reciprocal axes of the conventional cell, and run from Γ up to the wave that doubles the primitive cell. A point with * is interpolated, which is least sure for the lowest branches, and can make a real mode imaginary.", "The values leave out spin–orbit coupling."], "values": {"has_imaginary_modes": false, "highest_frequency_cm-1": 322, "optical_frequencies_at_gamma_cm-1": [77, 77, 84, 84, 89, 105, 109, 109, 117, 122, 126, 126, 147, 148, 148, 156, 156, 165, 165, 183, 183, 183, 194, 195, 195, 195, 196, 204, 213, 249, 249, 260, 260, 260, 260, 271, 271, 271, 271, 271, 279, 279, 279, 313, 322], "frequencies_at_zone_boundary_cm-1": {"M": [48, 52, 60, 72, 72, 73, 81, 91, 92, 99, 101, 105, 105, 122, 148, 149, 152, 155, 170, 170, 176, 180, 181, 182, 182, 183, 183, 191, 192, 192, 208, 210, 241, 245, 253, 256, 258, 261, 266, 271, 273, 273, 274, 277, 278, 279, 320, 321], "L": [75, 75, 76, 76, 97, 97, 103, 103, 118, 118, 120, 120, 126, 126, 146, 146, 148, 148, 160, 160, 160, 160, 161, 161, 175, 175, 181, 181, 183, 183, 248, 248, 249, 249, 257, 257, 257, 257, 264, 264, 266, 266, 278, 278, 281, 281, 283, 283], "A": [86, 86, 86, 86, 97, 97, 109, 109, 109, 109, 117, 117, 126, 126, 143, 143, 143, 143, 163, 163, 164, 164, 164, 164, 167, 167, 167, 167, 198, 198, 245, 245, 245, 245, 256, 256, 258, 258, 271, 271, 271, 271, 279, 279, 279, 279, 282, 282]}, "dispersion_cm-1": {"(ζ, 0, 0)": {"ζ = 0": [0, 0, 0, 77, 77, 84, 84, 89, 105, 109, 109, 117, 122, 126, 126, 147, 148, 148, 156, 156, 165, 165, 183, 183, 183, 194, 195, 195, 195, 196, 204, 213, 249, 249, 260, 260, 260, 260, 271, 271, 271, 271, 271, 279, 279, 279, 313, 322], "ζ = 1/4*": [31, 32, 63, 70, 72, 73, 89, 91, 98, 100, 103, 104, 117, 121, 135, 141, 150, 157, 162, 163, 172, 177, 181, 183, 184, 190, 192, 193, 193, 194, 206, 212, 242, 243, 258, 259, 262, 263, 268, 269, 271, 273, 275, 275, 279, 279, 317, 321], "ζ = 1/2": [48, 52, 60, 72, 72, 73, 81, 91, 92, 99, 101, 105, 105, 122, 148, 149, 152, 155, 170, 170, 176, 180, 181, 182, 182, 183, 183, 191, 192, 192, 208, 210, 241, 245, 253, 256, 258, 261, 266, 271, 273, 273, 274, 277, 278, 279, 320, 321]}, "(ζ, ζ, 0)": {"ζ = 0": [0, 0, 0, 77, 77, 84, 84, 89, 105, 109, 109, 117, 122, 126, 126, 147, 148, 148, 156, 156, 165, 165, 183, 183, 183, 194, 195, 195, 195, 196, 204, 213, 249, 249, 260, 260, 260, 260, 271, 271, 271, 271, 271, 279, 279, 279, 313, 322], "ζ = 1/3*": [46, 59, 59, 61, 61, 67, 84, 84, 97, 97, 99, 115, 126, 136, 136, 144, 152, 152, 173, 174, 177, 177, 179, 179, 183, 183, 183, 191, 191, 192, 209, 209, 242, 251, 252, 252, 255, 266, 266, 270, 270, 271, 275, 277, 277, 282, 321, 321], "ζ = 1/2": [48, 52, 60, 72, 72, 73, 81, 91, 92, 99, 101, 105, 105, 122, 148, 149, 152, 155, 170, 170, 176, 180, 181, 182, 182, 183, 183, 191, 192, 192, 208, 210, 241, 245, 253, 256, 258, 261, 266, 271, 273, 273, 274, 277, 278, 279, 320, 321]}, "(0, 0, ζ)": {"ζ = 0": [0, 0, 0, 77, 77, 84, 84, 89, 105, 109, 109, 117, 122, 126, 126, 147, 148, 148, 156, 156, 165, 165, 183, 183, 183, 194, 195, 195, 195, 196, 204, 213, 249, 249, 260, 260, 260, 260, 271, 271, 271, 271, 271, 279, 279, 279, 313, 322], "ζ = 1/4*": [47, 47, 81, 88, 89, 89, 97, 97, 111, 111, 113, 114, 119, 130, 130, 131, 149, 149, 154, 154, 164, 164, 169, 175, 175, 186, 186, 186, 197, 197, 221, 225, 245, 245, 253, 253, 265, 265, 272, 272, 274, 275, 275, 277, 279, 279, 296, 305], "ζ = 1/2": [86, 86, 86, 86, 97, 97, 109, 109, 109, 109, 117, 117, 126, 126, 143, 143, 143, 143, 163, 163, 164, 164, 164, 164, 167, 167, 167, 167, 198, 198, 245, 245, 245, 245, 256, 256, 258, 258, 271, 271, 271, 271, 279, 279, 279, 279, 282, 282]}}, "density_of_states": {"bin_width_cm-1": 20, "percent_of_modes": [0, 0, 2, 7, 8, 8, 6, 9, 13, 10, 2, 2, 11, 16, 4, 2, 0]}, "mean_frequency_cm-1": 183, "mean_frequency_by_element_cm-1": {"Ti": 205, "Sn": 146}, "debye_temperature_of_the_mean_frequency_K": 351, "widest_gap_cm-1": 6, "branch_groups": [{"branches": 30, "range_cm-1": [0, 198], "kinetic_energy_percent": {"Sn": 51, "Ti": 49}}, {"branches": 18, "range_cm-1": [204, 322], "kinetic_energy_percent": {"Ti": 85, "Sn": 15}}], "zero_point_energy_meV_per_atom": 34.0, "vibrational_free_energy_meV_per_atom": {"50 K": 34, "100 K": 30, "200 K": 13, "298 K": -14, "600 K": -142, "1000 K": -370}, "vibrational_entropy_J_per_K_mol_atoms": {"50 K": 2.7, "100 K": 9.8, "200 K": 22.5, "298 K": 31.4, "600 K": 48.2, "1000 K": 60.8}, "isochoric_heat_capacity_J_per_K_mol_atoms": {"50 K": 6.0, "100 K": 14.6, "200 K": 21.3, "298 K": 23.2, "600 K": 24.5, "1000 K": 24.8}, "isochoric_specific_heat_at_298_K_J_per_g_K": 0.311, "mean_on_site_force_constant_N_per_m": {"Ti": 132, "Sn": 178}, "rms_displacement_along_one_axis_at_298_K_Å": {"Ti": 0.084, "Sn": 0.074}, "rms_displacement_along_one_axis_at_0_K_Å": {"Ti": 0.045, "Sn": 0.035}, "rms_displacement_by_axis_at_298_K_Å": {"Ti": {"c": 0.085, "perpendicular to c": 0.084}, "Sn": {"c": 0.077, "perpendicular to c": 0.073}}}, "structure": {"cell": {"a": 8.04, "c": 5.426}, "sites": [["Ti", "4d", "1/3", "2/3", 0], ["Ti", "6g", 0.2441, 0, 0.25], ["Sn", "6g", 0.6088, 0, 0.25]], "relaxed_in": "r²SCAN", "starting_structure": "a measured one from the Crystallography Open Database"}, "ground_state": {"method": "r²SCAN", "program": "dft", "energy_above_hull_meV_per_atom": 0, "magnetic_order": "none"}, "notes_on_the_results": {"notes": ["The zone's boundary is listed only where a wave doubles the cell. The softest mode there has 54% of its kinetic energy on Sn and 46% on Ti, and moves the atoms mostly perpendicular to c. Ti moves furthest."]}, "run_times": {"this_property": ["r²SCAN single point (16 atoms, 288 k-points): 18 s on 4 vCPUs (AMD EPYC).", "r²SCAN single point, 24 runs: from 36 s (16 atoms, 288 k-points) to 5.4 min (32 atoms, 144 k-points) on 16 vCPUs, summing to 71 min.", "phonopy, phonon spectrum and thermal properties from given force constants (16 atoms): 2 s on 4 vCPUs (Intel Xeon).", "phonopy, phonon density of states from given force constants (16 atoms): 1 s on 4 vCPUs (Intel Xeon).", "phonopy, phonon dispersion from given force constants (16 atoms): 1 s on 4 vCPUs (Intel Xeon).", "Together these used 19 vCPU-hours."]}}